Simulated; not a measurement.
{"formula": "Mg2GeO4", "space_group": "Fd-3m", "property": "point defect", "of": {"defect": "Cl on O's site"}, "method": {"name": "r²SCAN supercell at one k-point, searched from several starting structures in PBEsol, relaxed in VASP, given its energies by single points in our DFT code, corrected for its size, and set against HSE06's band edges", "program": "VASP 6.6.1 for the supercells' structures, with our DFT code for their energies, our DFT code for the band edges and the permittivity, and pydefect 0.10.1 for the correction", "known_error": "Twenty donors' levels were 0.15 eV from measured ones on average, but the seven deeper than 0.1 eV were 0.4 off and the worst 1.4; formation energies were 0.5 eV off for Schottky and Frenkel pairs, nearly all in halides, and a like calculation of neutral oxygen vacancies was 0.8 eV off. All those tests but the oxygen vacancies' had VASP's energies for the supercells, and not our DFT code's. The cells weren't relaxed again in our DFT code, which would usually change the energies only slightly."}, "notes": ["Charges from +1 to −1 were calculated, in a supercell of 84 atoms whose images lie 10.1 Å apart. There, at one mean-value k-point, away from Γ, VASP relaxed nine defect structures with PBEsol, and then, with r²SCAN, the best at each charge that the defect held. A relaxation stops, often at its first step in the second functional, once it is predicted to gain under 4 meV more in the first or 8 meV in the second, and that gain is counted. One that runs out of steps may have up to 50 meV left. The size correction (after Kumagai and Oba) uses a static permittivity of 8.0.", "The remaining notes are on the crystal's structure and ground state.", "The measured crystal that matches it was made under high pressure, and may be only metastable at normal pressure.", "The gap in r²SCAN is typically 20 to 30% too narrow, by our tests."], "caution": "Some of these results are doubtful; see the notes after them.", "values": {"host_band_gap_eV": 5.22, "stable_charges": null, "transition_levels": [{"charges": "+1/0", "above_valence_band_eV": null, "below_conduction_band_eV": null}, {"charges": "0/-1", "above_valence_band_eV": null, "below_conduction_band_eV": null}], "formation_energy_with_fermi_level_at_valence_band_top_eV": {"+1": -0.65, "0": null, "-1": 8.17}, "formation_energy_with_fermi_level_in_mid_gap_eV": 1.96, "growth_for_these_energies": {"favours_the_defect": "most", "chemical_potentials_from_elements_at_0_K_eV": {"Cl": -1.52, "O": -2.77}, "in_equilibrium_with": ["elemental Ge", "solid MgCl₂ from the Materials Project"]}, "unpaired_electrons": {"+1": 0, "0": 1, "-1": 0}}, "structure": {"origin_choice": 2, "cell": {"a": 8.248}, "sites": [["Mg", "16c", 0, 0, 0], ["Ge", "8b", 0.375, 0.375, 0.375], ["O", "32e", 0.2502, 0.2502, 0.2502]], "relaxed_in": "r²SCAN", "starting_structure": "a measured one from the Crystallography Open Database"}, "ground_state": {"method": "r²SCAN", "program": "our DFT code", "energy_above_hull_meV_per_atom": 0, "magnetic_order": "none"}, "notes_on_the_results": {"notes": ["Aligned by the mean electrostatic potential, HSE06's valence-band top lies 0.84 eV below r²SCAN's, and its conduction-band bottom 0.25 eV above r²SCAN's, whose gap is 4.13 eV with the supercell's settings. Unless it is said below, a deep level stays put while those edges move, so its depth changes by that edge's shift.", "The formation energies and levels are from single points in our DFT code with r²SCAN, at the same k-point, on the structures that VASP relaxed: the perfect cell's and the defect's at charges of +1, 0 and −1, and also as the trapped electron distorts it. The elements' energies are our DFT code's too, as the chemical potentials are. The structures, the spins, the orbitals that decide which states count and the relaxation that follows a capture are VASP's. So are r²SCAN's own gap and band edges above.", "The charges' crossing (+1/−1) lies 4.41 eV above the valence-band top.", "At a charge of +1, it has 1 Ge at 2.21 Å and 3 Mg at 2.34 Å, where O had 1 Ge at 1.78 Å and 3 Mg at 2.06 Å. At a charge of −1, it has 3 Mg at 2.33 to 2.38 Å and 1 Ge at 2.61 Å, where O had 1 Ge at 1.78 Å and 3 Mg at 2.06 Å, and one Ge atom has moved 1.0 Å away from the defect's site. At a charge of 0 the defect has the localised electron. 31% of its orbital is on one Ge, with 55% in all on six O nearby. The Ge's 3 bonds to O, of 1.75 Å, lengthen by 0.07 Å, and its bond to Cl, of 2.21 Å, lengthens by 0.22 Å. The Ge moves 0.31 Å relative to those neighbours. Another bond of 3.06 Å, between two Ge, shortens by 0.42 Å.", "The following capture's numbers are only for information, and aren't settled, since the energy of one of its two charges isn't. At a charge of 0 the defect can capture a hole from the valence-band top, which frees 3.89 eV. The atoms then move, by 3.0 amu^½ Å in mass-weighted distance, and give 1.65 eV to phonons, so the emission peaks at 2.24 eV. Of that relaxation, 0.32 eV is the correction for the cell's size, mostly for the ions' polarisation beyond it. The motion and its forces are only those within the cell. By the forces that set off that motion, the phonons' mean energy is 65 meV, and so the Huang–Rhys factor is 26. That makes the band 0.77 eV wide at half its height in the cold, and 0.83 eV at 300 K. The two states' parabolas cross 0.76 eV up, which is the classical barrier to capture without light. Any error in HSE06's gap passes into these energies.", "At a charge of 0 the electron is loosely trapped. In our tests such ones came out up to 1.1 eV deeper than in HSE06, so that charge's energy and levels aren't settled.", "These numbers aren't settled, and are only for information. The charges that came out stable are +1, 0 and −1. With the Fermi level at the valence-band top, the formation energy came out at 3.24 eV at a charge of 0. A localised carrier's energy is from an orbital of the distorted cell without it, and moves with its band edge from r²SCAN to HSE06. Counted from the valence-band top, the runs put the level (+1/0) at 3.88 eV and the level (0/−1) at 4.93 eV.", "Cl₂ and O₂ are taken as no richer than at 1000 K and 1 bar, and all else is at 0 K. With the Fermi level less than 0.65 eV above the valence-band top its energy is below zero, so it would form until it had pushed the Fermi level back.", "Only the nearest neighbours are listed, so longer bonds may be left out. HSE06 often makes so wide a gap too narrow, by a few tenths of an eV or, in the widest, by over 2 eV, so levels may lie further from one edge or both than is given, and one just inside the true gap may be missed. The edges' error also passes into the formation energies of charged states, and of those with a shallow or localised carrier.", "The remaining notes are on the crystal's structure and ground state.", "Learned potentials relaxed some other structures of this formula and put them higher, and DFT didn't calculate them, so one may still be lower."]}, "run_times": {"this_property": ["Our DFT code, r²SCAN single point, 6 runs: from 2 s (14 atoms, 4×4×4 k-mesh) to 4.1 min (84 atoms, 1 k-point, spin-polarised) on 4 vCPUs, summing to 7.5 min.", "Our DFT code, HSE06 single point (14 atoms, 4×4×4 k-mesh): 8 s on 16 vCPUs (AMD EPYC).", "Our DFT code, r²SCAN single point with band energies, 2 runs (14 atoms, 5×5×5 k-mesh): 2 s (bands at 4 k-points) and 17 s (bands at 16 k-points) on 4 vCPUs.", "Our DFT code, r²SCAN DFPT Γ-point phonons, permittivity and Born charges with their ground state (14 atoms, 4×4×4 k-mesh, 4×4×4 k-mesh for the field's response in a reduced basis): 1.7 min on 16 vCPUs (Intel Xeon).", "pydefect, finite-size charge corrections, 12 runs: 2 s each on 4 vCPUs (Intel Xeon), summing to 24 s.", "Its runs, timed or not, include those on the perfect crystal, and any on an element, but not those behind its hull of competing phases."]}}